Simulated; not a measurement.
{"material": "amorphous Zr₃₆La₂₆Si₂₆Al₁₂ oxide", "nominal_atomic_percent": {"Al": 4.27, "La": 9.25, "O": 64.41, "Si": 9.25, "Zr": 12.81}, "how_its_cells_were_made": "The learned potential PET-MAD-S 1.6 cooled 6 melts of about 101 atoms (starting temperature 3700 to 4400 K) at 82 to 97 K/ps, with its pressure corrected to DFT's, to 45% of their starting temperature, and then to 300 K in a few ps. VASP, in r²SCAN+rVV10 without spin, then relaxed each glass's atoms and volume at 0 K. Springs kept the hot anions from pairing. So fast a quench leaves more disorder than a real glass has, and the composition may really crystallise or unmix.", "cell": "Number 6 of 6. One cell's values scatter about the glass's.", "atoms_in_the_cell": {"Al": 5, "La": 9, "O": 65, "Si": 9, "Zr": 13}, "structure": {"method": "A learned potential's quench, last relaxed in r²SCAN+rVV10 by our DFT code.", "cubic_cell_side_angstrom": 11.146, "positions_angstrom": {"Al": [[1.39, 1.15, 9.87], [7.98, 9.53, 2.62], [5.58, 7.72, 1.13], [10.88, 10.67, 5.84], [0.33, 6.8, 9.68]], "La": [[7.07, 3.47, 0.43], [9.41, 3.41, 5.5], [4.91, 1.25, 3.94], [2.36, 3.27, 6.48], [8.29, 7.47, 10.69], [6.25, 10.87, 0.0], [0.43, 9.64, 2.67], [9.18, 1.34, 8.64], [1.48, 4.27, 0.5]], "O": [[3.42, 0.12, 6.82], [4.3, 9.97, 4.39], [4.82, 7.63, 2.77], [8.0, 4.35, 3.86], [9.38, 8.5, 2.78], [4.53, 0.29, 1.64], [2.86, 0.46, 10.62], [0.02, 6.88, 4.08], [7.02, 5.3, 6.58], [2.17, 5.95, 5.65], [5.95, 0.4, 6.09], [4.97, 4.98, 2.72], [7.99, 10.51, 7.54], [1.64, 9.04, 9.3], [0.58, 9.73, 7.0], [3.93, 6.58, 0.82], [0.29, 2.11, 10.92], [6.51, 7.08, 8.93], [10.54, 8.24, 10.2], [7.17, 9.75, 4.22], [8.1, 7.85, 6.81], [0.18, 11.01, 9.61], [6.42, 2.18, 2.37], [2.07, 8.33, 4.28], [5.66, 1.91, 10.68], [3.2, 2.52, 0.75], [9.85, 0.84, 6.27], [7.0, 8.74, 1.42], [0.57, 7.1, 7.98], [8.73, 3.59, 9.97], [10.3, 3.58, 7.88], [5.92, 4.11, 9.32], [8.84, 5.82, 8.51], [4.14, 4.81, 7.46], [3.73, 7.14, 9.0], [7.59, 9.33, 9.87], [3.56, 4.52, 10.32], [7.31, 7.07, 4.23], [5.5, 3.43, 5.33], [0.48, 2.86, 5.25], [10.63, 0.71, 2.83], [1.49, 9.27, 0.52], [7.72, 2.47, 7.16], [9.67, 9.6, 5.15], [8.42, 1.01, 10.77], [8.0, 1.54, 4.36], [9.43, 5.91, 5.93], [2.64, 8.39, 6.92], [10.73, 5.26, 10.05], [10.39, 10.22, 0.64], [4.8, 8.8, 11.11], [4.8, 6.49, 5.06], [8.89, 2.53, 1.88], [1.6, 6.61, 10.84], [2.93, 2.13, 4.51], [0.78, 3.42, 2.41], [4.79, 1.99, 7.9], [2.16, 2.33, 8.82], [2.0, 0.54, 2.12], [5.27, 8.41, 6.61], [6.4, 6.23, 0.36], [8.02, 0.08, 2.12], [2.45, 6.1, 3.0], [5.42, 10.59, 8.57], [1.1, 10.97, 4.76]], "Si": [[1.27, 8.53, 7.8], [8.28, 6.25, 7.03], [0.27, 9.63, 10.57], [3.16, 0.89, 1.05], [1.63, 6.76, 4.32], [3.98, 6.22, 2.44], [7.88, 1.61, 2.76], [9.69, 4.49, 9.05], [4.92, 0.42, 7.37]], "Zr": [[6.08, 3.55, 7.27], [9.27, 7.6, 4.66], [5.63, 8.36, 4.62], [6.7, 8.96, 8.09], [3.83, 6.66, 6.81], [2.94, 8.13, 10.68], [2.68, 9.92, 5.51], [8.01, 11.07, 5.67], [10.03, 1.1, 0.87], [1.09, 1.9, 3.54], [4.03, 2.67, 9.85], [5.08, 5.87, 9.87], [6.3, 5.05, 4.33]]}}, "density": {"method": "The volume that VASP's r²SCAN+rVV10 gave after the learned potential's quench.", "known_error": "It was 4% from the measured density (root mean square) in 45 oxide glasses and dense films.", "g_per_cm3": 4.63}, "thermal_conductivity": {"method": "Calculated by the harmonic theory of Allen and Feldman, in r²SCAN+rVV10 without spin, by our plane-wave PAW DFT code. That relaxed the cell's atoms again at its volume, to 0.003 eV/Å, and found its force constants by perturbation theory, at 500 eV and Γ. They were interpolated to 4×4×4 wavevectors, with the long-ranged forces of the Born charges. A mode's diffusivity sums its couplings to the others by the heat flux, and we gave that sum's delta function a Gaussian's standard deviation of 1.2 meV, which is four spacings of the lower half of the modes. The modes have Bose–Einstein statistics, and the structure is frozen at every temperature. Anharmonicity, the long free paths of sound waves, any electrons' heat and a film's interfaces are left out.", "known_error": "It usually reads low, and it failed its check on films. For about 55 bulk oxide glasses at room temperature, it gave a median 0.8 of the measured value, and 0.65 to 1.1 for eight in ten. About a quarter of those were measured as diffusivities, which we multiplied by our own heat capacities. For 19 oxide and nitride films the median was 0.8 too, but that range was 0.5 to 1.6, and it predicted the changes between one laboratory's films no better than assuming none. In–Zn and In–Ga–Zn oxides read 0.45 to 0.75, and no oxide of Hf or Zr could be checked. Other temperatures are nearly unchecked, and the cold values can be much lower still, as Si₃N₄'s was at 100 K.", "at_300_k_w_per_m_k": 0.725, "along_x_y_and_z_at_300_k_w_per_m_k": [0.751, 0.701, 0.724], "by_temperature_w_per_m_k": {"100 K": 0.371, "150 K": 0.506, "200 K": 0.604, "250 K": 0.674, "300 K": 0.725, "400 K": 0.791, "500 K": 0.829, "600 K": 0.852}}, "dielectric_response": {"method": "Perturbation theory in r²SCAN+rVV10 by our DFT code, on a shifted 2×2×2 mesh, with the ions' part from the harmonic modes at Γ. One soft mode can dominate that part in a cell.", "known_error": "These weren't themselves checked against measurements. In 356 oxide cells both constants were a median 2% above those of a method in VASP, whose static constant erred by about 25% against measured oxides. That one was 1.6 to 1.8 times too high for five of nine films with much La or Zr, and only 0.4 to 0.6 of the four highest measured constants, those of Nb₂O₅, SrTa₂O₆, LaLuO₃ and a bismuth borate.", "electronic_dielectric_constant": 3.59, "static_dielectric_constant": 16.4, "mean_born_charges_e": {"Al": 2.73, "La": 4.18, "O": -2.2, "Si": 3.34, "Zr": 4.75}}, "run_times": ["r²SCAN+rVV10 relaxation, perturbation theory with a field and Allen–Feldman sums in our DFT code (101 atoms): 560 s on 16 vCPUs (AMD EPYC)."]}